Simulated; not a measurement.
{"formula": "YMgZn4", "space_group": "F-43m", "property": "optical response and colour of a metal", "method": {"name": "r²SCAN", "program": "dft", "known_error": "In our tests on 21 metals, its reflectance near 633 nm missed the measured one by 4 percentage points in the median, but by 19 to 28 in copper, TiN and AuAl₂, and in an earlier test by 38 in VN."}, "notes": ["The spectrum is that of independent particles, without local fields or spin–orbit coupling. The free electrons' damping isn't calculated, but taken as 0.1 eV. The transitions between bands are smeared by 0.1 eV, and their lifetimes, which would smooth peaks and dips, are left out.", "A reflectance is a flat surface's at normal incidence, and the colour is that of its mirror reflection in daylight. They and ε are means over polarisations. The film is free-standing and has that mean ε, and the sunlight is AM1.5G. The sphere is far smaller than the wavelength, and a value for a range is a mean over photon energy.", "The lowest plasmon is taken as the first energy at which ε₁ rises through zero with an ε₂ under 2, or under 5 if that zero is sharp. The strongest peak of energy loss can lie far higher. Over 8 eV ε₁ often grazes zero, so the plasmon can be many eV wide, and another zero could have counted. Its energy hasn't been tested against measurement."], "caution": "The crystal's structure or ground state is in some doubt; see the notes after the results.", "structure": {"cell": {"a": 7.499}, "sites": [["Y", "4a", 0, 0, 0], ["Mg", "4c", 0.25, 0.25, 0.25], ["Zn", "16e", 0.6258, 0.6258, 0.6258]], "relaxed_in": "r²SCAN", "starting_structure": "a calculated one from the Alexandria database"}, "values": {"unscreened_plasma_energy_of_free_electrons_eV": 5.21, "lowest_plasmon_eV": 11.84, "interband_onset_eV": null, "reflectance_percent": {"450 nm": 77, "550 nm": 72, "633 nm": 75, "650 nm": 74}, "permittivity_at_633_nm": {"ε1": -22, "ε2": 29}, "interband_ε2": {"0.5 eV": 25, "0.75 eV": 40, "1 eV": 73, "1.25 eV": 43, "1.5 eV": 45, "2 eV": 26, "3 eV": 8.9, "5 eV": 5.9}, "plasmonic_quality_−ε1/ε2_at_633_nm": 0.75, "colour_CIELAB": {"L*": 89, "a*": 1, "b*": -1, "C*": 2}, "sunlight_absorbed_by_an_opaque_piece_percent": 28, "daylight_through_a_10_nm_film_percent": 16, "absorption_of_a_small_sphere_in_water_um2_per_um3": {"400 to 700 nm": 12, "700 to 1350 nm": 2.8}, "mean_interband_ε2_from_800_to_2500_nm": 47}, "ground_state": {"method": "r²SCAN", "program": "dft", "energy_above_hull_meV_per_atom": 64, "magnetic_order": "none"}, "notes_on_the_results": {"notes": ["The mean ε₁ first rises through zero at 0.72 eV, but with an ε₂ of 43 that is too damped to count as a plasmon. The lowest zero that is sharp, or has little loss, is the plasmon at 11.84 eV.", "Up to 8 eV, the mean ε₂ of the transitions between bands has a local peak of 73 at 1.0 eV. It is already over 1 at 0.3 eV, the lowest energy that is looked at, so no onset is given. A clear window, in which it stays under 1 just above the plasmon, is looked for only where the plasmon lies under 5 eV.", "The absorption of a small sphere of it in water has no strong, clear peak between 0.5 and 5 eV, but rises to 82 μm² per μm³ by 5 eV. The sphere's plasmon needs ε₁ near −3.5 and a small ε₂.", "The remaining notes are on the crystal's structure and ground state.", "Another structure of this formula, one from Alexandria in space group P6/mmm, lies 63 meV per atom below the crystal."]}, "run_times": {"this_property": ["r²SCAN single point with independent-particle optics (6 atoms, 8×8×8 k-mesh, 75 bands, k·p interpolation between the k-points): 19 s on 4 vCPUs (AMD EPYC)."]}}